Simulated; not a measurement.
{"formula": "CaIrBr6", "space_group": "C2/m", "property": "band gap", "method": {"name": "HSE06, without phonons or spin–orbit coupling", "program": "The DFT code (and the DFT code for the ground state's spin–orbit coupling)", "known_error": "In our one test on a magnet of a 4d or 5d metal HSE06's gap was about 2 eV wider than the measured one, and in 44 magnetic insulators of 3d metals it missed by 0.7 eV on average."}, "notes": ["The least direct gap is taken within one spin.", "HSE06's band edges were sought on its k-mesh, at points where the ground state's bands lie at or near their edges, and where its own levels pointed to a narrower gap. So a place that symmetry doesn't fix is usually taken from those bands, and is only rough.", "HSE06 with spin–orbit coupling isn't set up here for magnets.", "Spin–orbit coupling, which is left out, may change this gap.", "An atomic sphere holds only a third to three quarters of a 4d or 5d ion's spin.", "Coordinates of k are in the reciprocal axes of the conventional cell.", "The remaining notes are on the crystal's structure and ground state.", "The ground state's two gaps alone don't show whether spin–orbit coupling has inverted the bands.", "The magnetic orders were compared without spin–orbit coupling, which is strong on Ir, and can change which is lowest.", "r²SCAN+rVV10 can choose the wrong magnetic order, or give one to a crystal that really has none."], "caution": "The crystal's structure or ground state is in some doubt; see the notes after the results.", "values": {"band_gap_eV": 1.1, "gap_type": "indirect", "valence_top_at": "near k = (0, 0.56, 0.5)", "conduction_bottom_at": "near k = (0.17, 0, 0.35)", "least_direct_gap_eV": 1.14, "least_direct_gap_at": "Γ", "band_gap_with_spin_orbit_eV": null, "sizes_of_the_largest_moments_within_atomic_spheres_μB": {"Ir": 0.6}}, "structure": {"cell": {"a": 8.134, "b": 10.172, "c": 6.939, "beta": 112.14}, "sites": [["Ca", "2a", 0, 0, 0], ["Ir", "2c", 0, 0, 0.5], ["Br", "4i", 0.2705, 0, 0.4231], ["Br", "8j", 0.1321, 0.1746, 0.7681]], "relaxed_in": "r²SCAN+rVV10", "starting_structure": "a calculated one from the Alexandria database"}, "ground_state": {"method": "r²SCAN+rVV10", "program": "The DFT code, and the DFT code for spin–orbit coupling, in r²SCAN's locally collinear form", "energy_above_hull_meV_per_atom": 96, "band_gap_eV": 0.13, "band_gap_with_spin_orbit_eV": 0.31, "magnetic_order": "ferromagnetic", "kind_of_order_is_decided_in_this_method": false}, "notes_on_the_results": {"notes": ["Both edges belong to the minority spin.", "The remaining notes are on the crystal's structure and ground state.", "The magnetic order is undecided, since the lowest states are too close to rank with confidence.", "Spin–orbit coupling takes the ground state's largest spin moment from 0.52 to 0.30 μB.", "The two runs' gaps are 0.31 eV with the coupling and 0.15 eV without it. The gap with the coupling is given as it stands, so its difference from the ground state's own gap includes the change of PAW data. The spins' common axis was held where it started, and another may be lower in energy.", "With spin–orbit coupling, Ir's spin density can point many ways within each atom, and r²SCAN has no unique form for that. The run with it takes the locally collinear form, which follows the spin's direction at each point. The gap and Ir's spin can depend strongly on that choice, and on the code. The projected form, which is the DFT code's default and takes only the spin along one axis, tends to give narrower gaps, and the multicollinear form wider ones. None is known to be the most accurate."]}, "run_times": {"this_property": ["HSE06 single point with band energies, 2 runs (8 atoms, 36 k-points, bands at 5 k-points, spin-polarised): 55 to 81 s each on 16 vCPUs (Intel Xeon)."]}}